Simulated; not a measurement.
{"formula": "Ca2LaGaN", "space_group": "P4/mmm", "property": "Bader charges", "method": {"name": "r²SCAN, with Bader's analysis of the density", "program": "our DFT code", "known_error": "In our tests on over 100 crystals, our DFT code's and VASP's mean charges of an element differed by 0.01 e in the median, and by about 0.3 e at most, in perchlorates, where our DFT code's match a calculation with all the electrons."}, "notes": ["A Bader charge is not an oxidation state: in a salt it's usually smaller, and in an alloy it also counts how the atoms share the space.", "Our own script averages the atoms' charges, and gives any maximum of the density on a bond between two like atoms of a non-metal or metalloid to those atoms.", "Electrons between the atoms, as in an electride, count as an atom's unless the density has a maximum there."], "caution": "The crystal's structure or ground state is in some doubt; see the notes after the results.", "values": {"mean_charges_e": {"Ca": 1.33, "La": 1.4, "Ga": -2.09, "N": -1.97}, "mean_basin_volumes_Å3": {"Ca": 15.0, "La": 25.0, "Ga": 46.1, "N": 18.1}}, "structure": {"cell": {"a": 4.859, "c": 5.048}, "sites": [["Ca", "2e", 0, 0.5, 0.5], ["La", "1a", 0, 0, 0], ["Ga", "1c", 0.5, 0.5, 0], ["N", "1b", 0, 0, 0.5]], "relaxed_in": "r²SCAN", "starting_structure": "a calculated one from the Alexandria database"}, "ground_state": {"method": "r²SCAN", "program": "our DFT code", "energy_above_hull_meV_per_atom": 14, "magnetic_order": "antiferromagnetic"}, "notes_on_the_results": {"notes": ["The remaining notes are on the crystal's structure and ground state.", "Only some starts reach its moments, and DFT often gives such a metal moments that the real one lacks, so this one's may not be real.", "In its magnetic order, a distortion strains the crystal by up to 0.2%, which is averaged out in the structure that is given."]}, "run_times": {"this_property": ["Our DFT code, r²SCAN single point with Bader charges (20 atoms, 192 k-points, spin-polarised): 69 s on 16 vCPUs (AMD EPYC)."]}}